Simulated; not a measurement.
{"material": "amorphous SiO₂/largely crystalline HfO₂ with an oxide layer of 50% Ga and 50% In, at 10.9×10¹⁴ cations/cm²", "family": "thinner and thicker dipole layers between amorphous silica and largely crystalline hafnia", "design": {"dopant": "In", "codopant": "Ga", "share": 50, "cations": 12}, "added_cations_1e14_per_cm2": {"Ga": 5.44, "In": 5.44}, "method": "Learned potentials made this structure. NEP89 quenched the two films, and PET-MAD relaxed them, and then, with every mass set to 25 u, melted the middle of the stack at 5000 K, held it at 3200 K for 4.5 ps, cooled it to 1400 K in 9 ps and then to 100 K, and relaxed it. r²SCAN at 500 eV (PAW, Γ point, dipole correction) then relaxed it for up to 12 steps, towards 0.12 eV/Å. Atoms tagged 0 stayed where the potentials put them, and those tagged 2 moved as one body. The undoped stacks' and crystalline oxides' values were calculated beforehand in the DFT code, with the same PAW files. A threshold shift is the vacuum step of a blank, which is the same stack with a layer of HfO₂, less this stack's. The blank's layer has as many cations as this one. What HSE06 adds to the blank is taken from a blank with eight. No cell was tested for whether bonds still join the silica to the hafnia.", "check_against_measurements": "At this dose the method failed its check. With La, Al and Y, mean shifts from the blank were 0.37 V off, where predicting no shift gives 0.29, though the three came out in the measured order. From the stack with no layer, which wasn't the check's zero, they were 0.20 V off. The measured values were interpolated or scaled from other doses, and the other elements and quantities are unchecked at this one. No measured shift was compared for Ga. No measured shift was compared for In.", "limits": "There is no silicon channel, gate metal or fixed charge, and the layer was put at the interface by hand. The potentials have no explicit long-range electrostatics. PET-MAD's energies favour large dipoles more than r²SCAN's do, so it probably exaggerates differences between layers. The slab's free faces can set its gap. The melt's height is fixed by an assumed volume for each oxide, which the added thickness mostly repeats.", "note": "This is one small glass. Its step scatters from glass to glass by 0.6 to 1.2 V, depending on the layer, so only the mean of many is a prediction. A state's shares are as the DFT code divides it among the atoms, and another division would give other shares.", "zero_of_the_shifts": "The blank only adds HfO₂ to HfO₂, which should shift nothing, yet its vacuum step lies 0.41 ± 0.05 V from that of the stack with no layer, for an unknown cause. So the zero of these shifts is unsure by about that much, and those from the blank were mostly more negative than the measured ones. This layer's mean shift is negative from the blank and positive from the stack with no layer, so the calculation doesn't show which way it moves a threshold.", "threshold_shift_of_all_cells_V": {"mean": -0.045, "standard_error": 0.074, "cells": 126, "mean_from_the_stack_with_no_layer": 0.359}, "r2SCAN": {"vacuum_step_hafnia_less_silica_eV": -2.454, "slab_gap_eV": 2.143, "highest_filled_state_shares": {"Si": 0.03, "O": 0.95, "Hf": 0.0, "Ga": 0.0, "In": 0.01}, "lowest_empty_state_shares": {"Si": 0.02, "O": 0.5, "Hf": 0.02, "Ga": 0.06, "In": 0.41}, "threshold_shift_V": 0.204, "largest_force_left_eV_per_angstrom": 0.116, "dopants": {"Ga": {"effective_coordination_number": 4.24, "oxygen_bond_angstrom": 1.863, "share_of_its_oxygens_on_Si": 0.27, "share_of_its_oxygens_on_Hf": 0.5}, "In": {"effective_coordination_number": 4.53, "oxygen_bond_angstrom": 2.12, "share_of_its_oxygens_on_Si": 0.46, "share_of_its_oxygens_on_Hf": 0.33}}, "Si_O_Si_bridges": 40, "oxygens_on_one_Si": 17, "O_O_bonds": 0}, "structure_from_the_learned_potentials": {"cell_angstrom": [10.5, 10.5, 30.0], "elements": "Si O O O O Si Si O O O Si O Si O O Si Si O Si Si O O O O O O O Si O O Si O O O O O O O Si O Si Si O O Si O Si O O O O Si O O O O Si O O O Si O O Si O O Si O O Si Si Si O Hf Hf O O O O O O O O Hf O Hf O O O O O Hf O Hf O Hf O O O O O Hf Hf O O Hf Hf O O O O O Hf Hf O O O O Hf Hf O O O O Hf Hf O O O O Hf Hf O O Hf Hf O Hf Hf O O O Hf O O Ga O O Ga O O O In O In In Ga O In O O Ga O O O O Ga O O O In O Ga In", "tags": "000001011011011100101010101100101100001101100101011011011110000110100100221222121111112221212121122121112212111222111122122112111222222112212211111111111111111111111111111111", "positions_angstrom": [[2.89, 8.423, 5.893], [7.888, 6.806, 6.241], [8.286, 2.009, 7.22], [9.665, 8.575, 5.745], [4.387, 8.602, 5.318], [7.651, 1.695, 16.224], [6.776, 9.222, 8.775], [4.203, 3.468, 9.832], [9.221, 0.571, 20.482], [8.072, 8.752, 7.911], [0.89, 9.061, 13.514], [10.263, 6.251, 10.641], [1.938, 3.24, 6.96], [7.336, 10.423, 9.726], [4.062, 2.572, 17.319], [9.294, 5.107, 9.955], [1.843, 8.073, 8.434], [3.144, 2.26, 6.48], [7.18, 5.411, 12.295], [1.388, 6.0, 6.435], [5.904, 1.76, 10.666], [4.971, 0.527, 5.728], [2.015, 6.856, 12.017], [1.742, 9.541, 5.536], [9.999, 3.632, 9.958], [8.966, 5.626, 8.43], [7.95, 5.087, 10.884], [0.183, 10.126, 20.72], [0.643, 9.047, 7.893], [0.4, 2.81, 6.656], [0.127, 2.088, 10.12], [2.182, 4.626, 6.197], [1.849, 9.467, 12.263], [10.393, 8.939, 19.552], [7.006, 9.18, 5.483], [5.868, 2.868, 6.172], [1.496, 6.551, 7.966], [10.315, 5.756, 6.137], [2.587, 8.253, 11.464], [6.161, 8.105, 9.785], [8.16, 8.385, 6.316], [6.82, 0.494, 11.16], [8.113, 5.789, 13.528], [10.125, 0.452, 6.265], [8.85, 5.644, 6.806], [1.74, 2.01, 10.433], [0.329, 9.528, 6.355], [2.172, 8.375, 9.935], [4.987, 1.571, 8.232], [5.493, 1.388, 14.236], [0.244, 5.114, 13.01], [9.874, 1.693, 7.237], [6.489, 2.785, 16.526], [6.255, 9.611, 11.926], [2.157, 7.042, 5.458], [6.36, 4.07, 12.751], [5.743, 8.133, 11.344], [2.395, 4.248, 11.43], [6.252, 6.776, 12.043], [5.635, 9.435, 7.648], [4.702, 1.822, 6.639], [6.578, 3.609, 8.534], [3.113, 8.473, 7.51], [0.461, 6.375, 12.101], [7.005, 0.229, 16.394], [1.97, 3.516, 8.545], [2.593, 3.372, 10.101], [10.328, 1.296, 8.722], [8.047, 4.34, 6.342], [5.478, 2.639, 9.346], [7.188, 3.207, 7.064], [5.518, 9.542, 6.034], [3.448, 2.168, 22.855], [10.448, 0.697, 24.248], [3.322, 4.574, 16.634], [6.944, 2.167, 22.859], [5.193, 4.655, 24.624], [5.199, 7.096, 24.675], [3.685, 1.515, 19.764], [5.2, 9.904, 24.621], [3.418, 3.353, 14.909], [8.754, 6.006, 20.681], [8.392, 8.633, 21.102], [3.283, 10.188, 20.506], [5.174, 9.428, 20.811], [10.477, 4.856, 20.514], [10.445, 4.695, 22.667], [10.442, 7.419, 22.862], [10.453, 9.946, 22.663], [1.305, 1.318, 17.493], [1.7, 9.901, 24.618], [4.952, 7.038, 18.117], [3.445, 4.696, 22.669], [8.646, 2.238, 19.474], [10.446, 2.17, 22.861], [6.857, 5.129, 20.633], [1.905, 8.614, 14.701], [3.446, 7.416, 22.865], [8.694, 4.655, 24.623], [8.788, 4.572, 16.747], [6.95, 7.414, 22.856], [1.944, 2.572, 19.055], [8.703, 7.613, 19.37], [3.622, 7.141, 19.658], [1.7, 1.843, 24.671], [3.449, 0.697, 24.246], [3.453, 5.344, 20.714], [8.692, 7.099, 24.682], [8.862, 1.855, 17.329], [8.636, 3.48, 21.036], [10.406, 3.234, 19.182], [3.452, 9.941, 22.664], [6.946, 5.949, 24.252], [8.694, 3.285, 23.15], [3.778, 0.108, 15.673], [2.896, 9.416, 18.726], [7.267, 8.614, 14.97], [5.378, 5.329, 17.011], [6.945, 0.699, 24.25], [8.696, 8.535, 23.147], [5.299, 3.516, 20.953], [1.694, 4.651, 24.623], [8.7, 9.908, 24.615], [2.489, 5.586, 15.042], [5.19, 2.692, 19.098], [1.695, 8.532, 23.147], [8.213, 2.092, 14.728], [6.723, 1.352, 19.591], [7.48, 9.239, 18.793], [5.194, 1.848, 24.677], [5.195, 3.287, 23.15], [5.199, 8.533, 23.148], [1.69, 7.094, 24.677], [6.946, 9.945, 22.666], [10.441, 5.947, 24.253], [7.047, 10.068, 20.539], [1.748, 3.608, 20.936], [1.697, 3.285, 23.147], [3.443, 5.947, 24.254], [5.445, 8.496, 16.922], [8.694, 1.848, 24.677], [6.947, 4.692, 22.668], [1.685, 7.701, 19.096], [3.592, 4.209, 19.032], [1.531, 6.165, 20.6], [9.685, 6.126, 17.013], [7.635, 1.19, 12.379], [10.387, 7.8, 12.916], [7.287, 8.913, 16.935], [10.391, 6.308, 18.723], [1.67, 8.94, 21.067], [7.029, 3.84, 18.934], [9.778, 1.446, 13.304], [1.562, 3.949, 17.39], [8.826, 7.441, 14.362], [0.084, 2.818, 16.425], [6.756, 2.458, 13.42], [10.416, 6.585, 15.444], [5.596, 9.85, 14.914], [10.313, 10.104, 14.062], [3.016, 6.567, 17.321], [1.718, 7.1, 15.765], [1.318, 0.779, 20.376], [5.246, 6.068, 21.179], [0.588, 2.623, 14.44], [1.125, 8.274, 17.18], [7.011, 4.466, 17.13], [9.944, 1.327, 11.328], [8.534, 7.569, 17.229], [6.762, 6.598, 19.072], [1.97, 4.111, 13.494], [4.169, 8.263, 11.636], [4.266, 1.902, 15.57], [2.128, 10.042, 16.805]]}, "structure_after_r2SCAN": {"cell_angstrom": [10.5, 10.5, 30.0], "elements": "Si O O O O Si Si O O O Si O Si O O Si Si O Si Si O O O O O O O Si O O Si O O O O O O O Si O Si Si O O Si O Si O O O O Si O O O O Si O O O Si O O Si O O Si O O Si Si Si O Hf Hf O O O O O O O O Hf O Hf O O O O O Hf O Hf O Hf O O O O O Hf Hf O O Hf Hf O O O O O Hf Hf O O O O Hf Hf O O O O Hf Hf O O O O Hf Hf O O Hf Hf O Hf Hf O O O Hf O O Ga O O Ga O O O In O In In Ga O In O O Ga O O O O Ga O O O In O Ga In", "tags": "000001011011011100101010101100101100001101100101011011011110000110100100221222121111112221212121122121112212111222111122122112111222222112212211111111111111111111111111111111", "positions_angstrom": [[2.89, 8.423, 5.893], [7.888, 6.806, 6.241], [8.286, 2.009, 7.22], [9.665, 8.575, 5.745], [4.387, 8.602, 5.318], [7.424, 1.83, 16.056], [6.776, 9.222, 8.775], [4.19, 3.486, 9.836], [8.998, 0.765, 20.219], [8.072, 8.752, 7.911], [0.78, 9.181, 13.374], [10.28, 6.361, 10.514], [1.938, 3.24, 6.96], [7.332, 10.43, 9.713], [3.8, 2.684, 17.087], [9.31, 5.153, 9.946], [1.843, 8.073, 8.434], [3.144, 2.26, 6.48], [7.127, 5.477, 12.273], [1.388, 6.0, 6.435], [5.876, 1.783, 10.65], [4.971, 0.527, 5.728], [1.939, 6.968, 12.047], [1.742, 9.541, 5.536], [9.993, 3.667, 9.964], [8.966, 5.626, 8.43], [7.996, 5.188, 10.916], [-0.045, 10.339, 20.442], [0.643, 9.047, 7.893], [0.4, 2.81, 6.656], [0.118, 2.117, 10.104], [2.182, 4.626, 6.197], [1.766, 9.588, 12.15], [10.161, 9.142, 19.291], [7.006, 9.18, 5.483], [5.868, 2.868, 6.172], [1.496, 6.551, 7.966], [10.315, 5.756, 6.137], [2.551, 8.334, 11.461], [6.106, 8.143, 9.788], [8.16, 8.385, 6.316], [6.791, 0.519, 11.118], [7.94, 5.83, 13.605], [10.125, 0.452, 6.265], [8.85, 5.644, 6.806], [1.724, 2.072, 10.471], [0.329, 9.528, 6.355], [2.218, 8.387, 9.918], [4.987, 1.571, 8.232], [5.314, 1.492, 14.011], [0.078, 5.227, 12.865], [9.874, 1.693, 7.237], [6.259, 2.92, 16.347], [6.186, 9.676, 11.908], [2.157, 7.042, 5.458], [6.26, 4.139, 12.602], [5.685, 8.19, 11.339], [2.329, 4.396, 11.319], [6.22, 6.845, 12.019], [5.635, 9.435, 7.648], [4.702, 1.822, 6.639], [6.578, 3.609, 8.534], [3.113, 8.473, 7.51], [0.382, 6.502, 12.007], [6.752, 0.38, 16.189], [1.97, 3.516, 8.545], [2.576, 3.422, 10.078], [10.328, 1.296, 8.722], [8.047, 4.34, 6.342], [5.458, 2.662, 9.329], [7.188, 3.207, 7.064], [5.518, 9.542, 6.034], [3.22, 2.395, 22.562], [10.219, 0.924, 23.955], [3.147, 4.7, 16.378], [6.715, 2.394, 22.566], [4.964, 4.882, 24.332], [4.97, 7.323, 24.382], [3.479, 1.712, 19.528], [4.971, 10.131, 24.328], [3.283, 3.473, 14.682], [8.532, 6.215, 20.411], [8.156, 8.831, 20.811], [3.076, 10.381, 20.206], [4.948, 9.596, 20.548], [10.263, 5.052, 20.224], [10.216, 4.922, 22.374], [10.214, 7.646, 22.569], [10.224, 10.173, 22.37], [1.062, 1.482, 17.244], [1.472, 10.128, 24.326], [4.745, 7.206, 17.816], [3.216, 4.923, 22.376], [8.417, 2.428, 19.233], [10.217, 2.397, 22.568], [6.636, 5.336, 20.346], [1.813, 8.72, 14.54], [3.217, 7.643, 22.572], [8.465, 4.882, 24.33], [8.612, 4.698, 16.549], [6.721, 7.642, 22.563], [1.735, 2.725, 18.768], [8.489, 7.8, 19.1], [3.414, 7.344, 19.372], [1.471, 2.07, 24.378], [3.22, 0.924, 23.953], [3.243, 5.54, 20.416], [8.463, 7.326, 24.389], [8.636, 1.983, 17.15], [8.417, 3.704, 20.763], [10.177, 3.414, 18.912], [3.223, 10.168, 22.371], [6.718, 6.176, 23.959], [8.466, 3.512, 22.857], [3.58, 0.226, 15.442], [2.692, 9.614, 18.428], [7.167, 8.845, 14.697], [5.184, 5.482, 16.728], [6.716, 0.926, 23.957], [8.467, 8.762, 22.854], [5.069, 3.727, 20.671], [1.465, 4.878, 24.33], [8.471, 10.135, 24.322], [2.314, 5.694, 14.816], [4.975, 2.874, 18.816], [1.466, 8.759, 22.854], [8.039, 2.249, 14.599], [6.499, 1.538, 19.336], [7.237, 9.396, 18.503], [4.965, 2.075, 24.384], [4.966, 3.514, 22.857], [4.97, 8.76, 22.855], [1.461, 7.32, 24.384], [6.718, 10.172, 22.374], [10.212, 6.174, 23.96], [6.803, 10.246, 20.234], [1.535, 3.823, 20.641], [1.468, 3.512, 22.854], [3.214, 6.174, 23.962], [5.271, 8.598, 16.557], [8.465, 2.075, 24.384], [6.718, 4.92, 22.375], [1.47, 7.904, 18.85], [3.427, 4.412, 18.735], [1.32, 6.371, 20.344], [9.508, 6.259, 16.778], [7.599, 1.227, 12.329], [10.261, 7.942, 12.759], [7.107, 9.061, 16.642], [10.184, 6.475, 18.486], [1.453, 9.154, 20.778], [6.814, 4.032, 18.673], [9.63, 1.526, 13.23], [1.362, 4.128, 17.156], [8.685, 7.584, 14.195], [-0.172, 3.023, 16.239], [6.617, 2.526, 13.248], [10.281, 6.701, 15.237], [5.396, 9.959, 14.648], [10.234, 10.208, 14.008], [2.834, 6.725, 17.043], [1.569, 7.208, 15.579], [1.098, 0.982, 20.098], [5.028, 6.276, 20.891], [0.418, 2.756, 14.295], [0.899, 8.42, 16.958], [6.814, 4.628, 16.865], [9.917, 1.333, 11.284], [8.356, 7.717, 16.948], [6.546, 6.772, 18.774], [1.807, 4.211, 13.326], [4.124, 8.33, 11.715], [4.073, 1.998, 15.34], [1.856, 10.206, 16.5]]}, "run_times": ["melt and quench of 2 cells with the learned potential PET-MAD, 64 runs (174 atoms): 2,272 to 5,808 s each on 4 vCPUs (AMD EPYC, Intel Xeon).", "r²SCAN relaxation, 127 runs (174 atoms): 98 to 1,355 s each on 16 vCPUs (AMD EPYC, Intel Xeon).", "HSE06 single point, 4 runs (174 atoms): 565 to 763 s each on 16 vCPUs (AMD EPYC)."]}